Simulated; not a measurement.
{"material": "BaTiO₃/YInO₃ on SrTiO₃(001)", "family": "junctions of perovskite oxides", "design": {"substrate": "SrTiO3", "face": "001", "first": "BaTiO3", "second": "YInO3"}, "junction": "BaTiO₃/YInO₃ on SrTiO₃(001)", "structure": "perovskite", "substrate": "SrTiO₃", "face": "(001)", "method": {"program": "dft", "version": "0.2.0 for most permittivities and relaxations of superlattices", "settings": "PAW at 520 eV. Each layer is relaxed in r²SCAN as a strained bulk crystal. Its band edges are those of a dielectric-dependent hybrid, which is PBE0 with its share of exact exchange set once to the inverse of the layer's electronic permittivity in r²SCAN. r²SCAN adds the shifts from a finer k-mesh and from spin–orbit coupling. The potentials at the atoms of an r²SCAN superlattice line up the two layers, whose middles are held while the interfaces relax, and the barriers are the mean of its two interfaces'."}, "check_against_measurements": {"summary": "The barrier for holes was compared with five measured junctions (Schafranek et al., 2011; Treske et al., 2015; Baniecki et al., 2017; Kim et al., 2019; Hoffmann et al., 2026), which are too few for a verdict. Two of the five are photoemission values that their authors think 0.3 and 0.4 eV too small, and two more junctions were left out since laboratories disagree. Its mean error was 0.58 eV in a value, more than the measured values' mean size of 0.34 eV, and 0.43 eV in a change between two junctions, which beats predicting no change (0.73 eV) only through one of the five. Two barriers calculated as 1.1 eV were measured as 0.16 and 0.30 eV, and one calculated as −0.54 eV as 0.15 eV. HSE06, which hadn't been chosen beforehand, did better on the same five, with 0.37 eV in a value and 0.16 eV in a change. The barrier for electrons did worse than predicting no change, with a mean error of 1.2 eV on six junctions, whose values were derived from valence offsets and gaps, or from tunnelling fits that their authors call underestimates (Kim et al., 2017 and 2019; Cho et al., 2021). Alloys and the gaps are unchecked.", "properties": {"barrier for holes": {"bar": "missed, with too few cases, an error in a change of 0.43 eV, against a bar of 0.35 and 0.73 for predicting no change, and an error in a value of 0.58 eV, against a bar of 0.17", "least_change_taken_as_resolved": "0.75 eV"}}, "failed": {"barrier for electrons": "an error in a change of 0.83 eV, against a bar of 0.13 and 0.27 for predicting no change"}}, "warnings": "An alloy is one small ordered cell, the interfaces are undoped, and the atoms don't vibrate. Whether a layer could be grown, or would relax its strain, separate or take another structure, is untested. Each bulk layer keeps a centre of inversion, so a ferroelectric is calculated unpolarised. The superlattice's free planes can polarise. In five junctions with a titanate, barring their moves in the plane changed the r²SCAN line-up by up to 0.05 eV. Relaxed in the DFT code's r²SCAN, eleven alloys' lattice constants lay from 0.1% below to 0.8% above the interpolated ones, so an alloy's strains can be out by that much. Two B cations in equal amounts are in rock-salt order, whose gap may be far from a random alloy's. The layers share an AO plane at one interface and a BO₂ plane at the other, and the barriers are the mean of the two. Those planes leave no charge even where the cations' valences differ, so any electron gas is left out.", "definitions": "The barrier for electrons is the second layer's conduction edge less the first's, and that for holes is the first's valence edge less the second's. Of the four methods, the last is the result, and the only one that the check against measurements speaks of. The substrate only sets the lattice in the plane. Strain is positive under tension, against a lattice that in an alloy is interpolated linearly between calculated ones.", "barriers_from_the_first_layer_into_the_second_eV": {"r²SCAN": {"electrons": 1.713, "holes": -0.463}, "HSE06": {"electrons": 1.545, "holes": -0.492}, "dielectric-dependent hybrid": {"electrons": 1.756, "holes": -0.072}, "that hybrid with spin–orbit coupling": {"electrons": 1.768, "holes": -0.073}}, "calculated_alignment": "between straddling and staggered, as one barrier is under 0.1 eV", "layers": [{"material": "BaTiO₃", "is_an_ordered_model_of_an_alloy": false, "strains_along_the_cell_vectors_in_the_plane_percent": [-2.21, -2.21], "principal_strains_in_the_plane_percent": [-2.21, -2.21], "strain_along_the_growth_percent": 1.7, "mean_bonds_A": {"Ti–O": 1.979}, "mean_B_O_B_angles_degrees": {"in the plane": 180.0, "across the plane": 180.0}, "electronic_permittivity_r2scan": 6.0, "share_of_exact_exchange": 0.167, "orbitals_of_the_edges_r2scan": {"valence": {"O 2p": 1.0}, "conduction": {"Ti 3d": 1.0}}, "gap_eV": {"r²SCAN": 2.156, "HSE06": 3.223, "dielectric-dependent hybrid": 3.214, "that hybrid with spin–orbit coupling": 3.203}, "structure_before_relaxing_A": {"symbols": ["O", "O", "O", "O", "O", "O", "O", "O", "O", "O", "O", "O", "Ti", "Ti", "Ti", "Ti", "Ba", "Ba", "Ba", "Ba"], "cell": [[5.524, 0.0, 0.0], [0.0, 5.524, 0.0], [0.0, 0.0, 8.095968]], "positions": [[1.2429, 1.5191, -0.202422], [4.0049, 1.2429, 0.202422], [1.5191, 4.2811, -0.202422], [4.2811, 4.0049, 0.202422], [0.276169, 0.0, 2.023992], [2.485831, 2.762, 2.023992], [1.2429, 1.5191, 4.250406], [4.0049, 1.2429, 3.845562], [1.5191, 4.2811, 4.250406], [4.2811, 4.0049, 3.845562], [-0.276169, 0.0, 6.071976], [3.038169, 2.762, 6.071976], [0.0, 0.0, 0.0], [2.762, 2.762, 0.0], [0.0, 0.0, 4.047984], [2.762, 2.762, 4.047984], [2.762, 0.0, 2.023992], [0.0, 2.762, 2.023992], [2.762, 0.0, 6.071976], [0.0, 2.762, 6.071976]]}, "structure_after_relaxing_A": {"symbols": ["O", "O", "O", "O", "O", "O", "O", "O", "O", "O", "O", "O", "Ti", "Ti", "Ti", "Ti", "Ba", "Ba", "Ba", "Ba"], "cell": [[5.524, 0.0, 0.0], [0.0, 5.524, 0.0], [0.0, 0.0, 8.123792]], "positions": [[1.380992, 1.381013, 8.123798], [4.142992, 1.380987, -5e-06], [1.381008, 4.143013, 8.123798], [4.143008, 4.142987, -5e-06], [5e-06, 1.4e-05, 2.030948], [2.761995, 2.762014, 2.030948], [1.380992, 1.381013, 4.061891], [4.142992, 1.380987, 4.061901], [1.381008, 4.143013, 4.061891], [4.143008, 4.142987, 4.061901], [5.523995, -1.4e-05, 6.092844], [2.762005, 2.761986, 6.092844], [0.0, 0.0, 0.0], [2.762, 2.762, 0.0], [0.0, 0.0, 4.061896], [2.762, 2.762, 4.061896], [2.76201, 2.3e-05, 2.030948], [-1e-05, 2.762023, 2.030948], [2.76199, -2.3e-05, 6.092844], [1e-05, 2.761977, 6.092844]]}}, {"material": "YInO₃", "is_an_ordered_model_of_an_alloy": false, "strains_along_the_cell_vectors_in_the_plane_percent": [-2.68, -2.68], "principal_strains_in_the_plane_percent": [-2.68, -2.68], "strain_along_the_growth_percent": 4.54, "mean_bonds_A": {"In–O": 2.159}, "mean_B_O_B_angles_degrees": {"in the plane": 136.2, "across the plane": 135.5}, "electronic_permittivity_r2scan": 4.18, "share_of_exact_exchange": 0.239, "orbitals_of_the_edges_r2scan": {"valence": {"O 2p": 0.934, "In 4d": 0.062}, "conduction": {"O 2s": 0.274, "O 2p": 0.13, "In 5s": 0.334, "Y 4s": 0.011, "Y 5s": 0.249}}, "gap_eV": {"r²SCAN": 3.406, "HSE06": 4.275, "dielectric-dependent hybrid": 4.899, "that hybrid with spin–orbit coupling": 4.898}, "structure_before_relaxing_A": {"symbols": ["O", "O", "O", "O", "O", "O", "O", "O", "O", "O", "O", "O", "In", "In", "In", "In", "Y", "Y", "Y", "Y"], "cell": [[5.524, 0.0, 0.0], [0.0, 5.524, 0.0], [0.0, 0.0, 8.158804]], "positions": [[1.2429, 1.5191, -0.203972], [4.0049, 1.2429, 0.203972], [1.5191, 4.2811, -0.203972], [4.2811, 4.0049, 0.203972], [0.276197, 0.0, 2.039701], [2.485803, 2.762, 2.039701], [1.2429, 1.5191, 4.283374], [4.0049, 1.2429, 3.87543], [1.5191, 4.2811, 4.283374], [4.2811, 4.0049, 3.87543], [-0.276197, 0.0, 6.119103], [3.038197, 2.762, 6.119103], [0.0, 0.0, 0.0], [2.762, 2.762, 0.0], [0.0, 0.0, 4.079402], [2.762, 2.762, 4.079402], [2.762, 0.0, 2.039701], [0.0, 2.762, 2.039701], [2.762, 0.0, 6.119103], [0.0, 2.762, 6.119103]]}, "structure_after_relaxing_A": {"symbols": ["O", "O", "O", "O", "O", "O", "O", "O", "O", "O", "O", "O", "In", "In", "In", "In", "Y", "Y", "Y", "Y"], "cell": [[5.524, 0.0, 0.0], [0.0, 5.524, 0.0], [0.0, 0.0, 8.39142]], "positions": [[1.081411, 1.672481, 7.72727], [3.843411, 1.089519, 0.664151], [1.680589, 4.434481, 7.72727], [4.442589, 3.851519, 0.664151], [0.780324, 0.356829, 2.097855], [1.981676, 3.118829, 2.097855], [1.081411, 1.672481, 4.859861], [3.843411, 1.089519, 3.53156], [1.680589, 4.434481, 4.859861], [4.442589, 3.851519, 3.53156], [4.743676, -0.356829, 6.293565], [3.542324, 2.405171, 6.293565], [-0.0, 0.0, -0.0], [2.762, 2.762, -0.0], [0.0, 0.0, 4.19571], [2.762, 2.762, 4.19571], [2.898533, -0.323773, 2.097855], [-0.136533, 2.438227, 2.097855], [2.625467, 0.323773, 6.293565], [0.136533, 3.085773, 6.293565]]}}], "superlattice": {"thicknesses_A": {"BaTiO₃": 22.3, "YInO₃": 27.3}, "atoms_held": [1, 3, 6, 8, 11, 14, 17, 20, 23, 26, 29, 31, 34, 36, 39, 42, 45, 48, 51, 53, 56, 59, 63, 66, 70, 73, 76, 79, 82, 85, 89, 92, 95, 98, 102, 105, 108, 111, 115, 118], "structure_before_relaxing_A": {"symbols": ["O", "O", "O", "O", "O", "O", "O", "O", "O", "O", "O", "O", "O", "O", "O", "O", "O", "O", "O", "O", "O", "O", "O", "O", "O", "O", "O", "O", "O", "O", "O", "O", "O", "Ti", "Ti", "Ti", "Ti", "Ti", "Ti", "Ti", "Ti", "Ti", "Ti", "Ti", "Ba", "Ba", "Ba", "Ba", "Ba", "Ba", "Ba", "Ba", "Ba", "Ba", "Ba", "O", "O", "O", "O", "O", "O", "O", "O", "O", "O", "O", "O", "O", "O", "O", "O", "O", "O", "O", "O", "O", "O", "O", "O", "O", "O", "O", "O", "O", "O", "O", "O", "O", "O", "O", "O", "O", "O", "O", "In", "In", "In", "In", "In", "In", "In", "In", "In", "In", "In", "In", "In", "Y", "Y", "Y", "Y", "Y", "Y", "Y", "Y", "Y", "Y", "Y", "Y", "Y"], "cell": [[5.524, 0.0, 0.0], [0.0, 5.524, 0.0], [0.0, 0.0, 49.612543]], "positions": [[1.380992, 1.381013, 6e-06], [1.380992, 1.381013, 8.123798], [1.380992, 1.381013, 16.24759], [4.142992, 1.380987, 8.123787], [4.142992, 1.380987, 16.247579], [1.381008, 4.143013, 6e-06], [1.381008, 4.143013, 8.123798], [1.381008, 4.143013, 16.24759], [4.143008, 4.142987, 8.123787], [4.143008, 4.142987, 16.247579], [5e-06, 1.4e-05, 2.030948], [5e-06, 1.4e-05, 10.15474], [5e-06, 1.4e-05, 18.278532], [2.761995, 2.762014, 2.030948], [2.761995, 2.762014, 10.15474], [2.761995, 2.762014, 18.278532], [1.380992, 1.381013, 4.061891], [1.380992, 1.381013, 12.185683], [1.380992, 1.381013, 20.309475], [4.142992, 1.380987, 4.061901], [4.142992, 1.380987, 12.185693], [4.142992, 1.380987, 20.309485], [1.381008, 4.143013, 4.061891], [1.381008, 4.143013, 12.185683], [1.381008, 4.143013, 20.309475], [4.143008, 4.142987, 4.061901], [4.143008, 4.142987, 12.185693], [4.143008, 4.142987, 20.309485], [5.523995, 5.523986, 6.092844], [5.523995, 5.523986, 14.216636], [2.762005, 2.761986, 6.092844], [2.762005, 2.761986, 14.216636], [2.762005, 2.761986, 22.340428], [0.0, 0.0, -0.0], [0.0, 0.0, 8.123792], [0.0, 0.0, 16.247584], [2.762, 2.762, 8.123792], [2.762, 2.762, 16.247584], [0.0, 0.0, 4.061896], [0.0, 0.0, 12.185688], [0.0, 0.0, 20.30948], [2.762, 2.762, 4.061896], [2.762, 2.762, 12.185688], [2.762, 2.762, 20.30948], [2.76201, 2.3e-05, 2.030948], [2.76201, 2.3e-05, 10.15474], [2.76201, 2.3e-05, 18.278532], [5.52399, 2.762023, 2.030948], [5.52399, 2.762023, 10.15474], [5.52399, 2.762023, 18.278532], [2.76199, 5.523977, 6.092844], [2.76199, 5.523977, 14.216636], [1e-05, 2.761977, 6.092844], [1e-05, 2.761977, 14.216636], [1e-05, 2.761977, 22.340428], [1.081411, 1.672481, 23.774133], [1.081411, 1.672481, 32.165553], [1.081411, 1.672481, 40.556973], [3.843411, 1.089519, 25.102434], [3.843411, 1.089519, 33.493854], [3.843411, 1.089519, 41.885274], [3.843411, 1.089519, 0.664151], [1.680589, 4.434481, 23.774133], [1.680589, 4.434481, 32.165553], [1.680589, 4.434481, 40.556973], [4.442589, 3.851519, 25.102434], [4.442589, 3.851519, 33.493854], [4.442589, 3.851519, 41.885274], [4.442589, 3.851519, 0.664151], [0.780324, 0.356829, 26.536138], [0.780324, 0.356829, 34.927558], [0.780324, 0.356829, 43.318978], [1.981676, 3.118829, 26.536138], [1.981676, 3.118829, 34.927558], [1.981676, 3.118829, 43.318978], [1.081411, 1.672481, 29.298144], [1.081411, 1.672481, 37.689564], [1.081411, 1.672481, 46.080984], [3.843411, 1.089519, 27.969843], [3.843411, 1.089519, 36.361263], [3.843411, 1.089519, 44.752683], [1.680589, 4.434481, 29.298144], [1.680589, 4.434481, 37.689564], [1.680589, 4.434481, 46.080984], [4.442589, 3.851519, 27.969843], [4.442589, 3.851519, 36.361263], [4.442589, 3.851519, 44.752683], [4.743676, 5.167171, 22.340428], [4.743676, 5.167171, 30.731848], [4.743676, 5.167171, 39.123268], [4.743676, 5.167171, 47.514688], [3.542324, 2.405171, 30.731848], [3.542324, 2.405171, 39.123268], [3.542324, 2.405171, 47.514688], [0.0, 0.0, 24.438283], [0.0, 0.0, 32.829703], [0.0, 0.0, 41.221123], [2.762, 2.762, 24.438283], [2.762, 2.762, 32.829703], [2.762, 2.762, 41.221123], [2.762, 2.762, -0.0], [0.0, 0.0, 28.633993], [0.0, 0.0, 37.025413], [0.0, 0.0, 45.416833], [2.762, 2.762, 28.633993], [2.762, 2.762, 37.025413], [2.762, 2.762, 45.416833], [2.898533, 5.200227, 26.536138], [2.898533, 5.200227, 34.927558], [2.898533, 5.200227, 43.318978], [5.387467, 2.438227, 26.536138], [5.387467, 2.438227, 34.927558], [5.387467, 2.438227, 43.318978], [2.625467, 0.323773, 22.340428], [2.625467, 0.323773, 30.731848], [2.625467, 0.323773, 39.123268], [2.625467, 0.323773, 47.514688], [0.136533, 3.085773, 30.731848], [0.136533, 3.085773, 39.123268], [0.136533, 3.085773, 47.514688]]}, "structure_after_relaxing_A": {"symbols": ["O", "O", "O", "O", "O", "O", "O", "O", "O", "O", "O", "O", "O", "O", "O", "O", "O", "O", "O", "O", "O", "O", "O", "O", "O", "O", "O", "O", "O", "O", "O", "O", "O", "Ti", "Ti", "Ti", "Ti", "Ti", "Ti", "Ti", "Ti", "Ti", "Ti", "Ti", "Ba", "Ba", "Ba", "Ba", "Ba", "Ba", "Ba", "Ba", "Ba", "Ba", "Ba", "O", "O", "O", "O", "O", "O", "O", "O", "O", "O", "O", "O", "O", "O", "O", "O", "O", "O", "O", "O", "O", "O", "O", "O", "O", "O", "O", "O", "O", "O", "O", "O", "O", "O", "O", "O", "O", "O", "O", "In", "In", "In", "In", "In", "In", "In", "In", "In", "In", "In", "In", "In", "Y", "Y", "Y", "Y", "Y", "Y", "Y", "Y", "Y", "Y", "Y", "Y", "Y"], "cell": [[5.524, 0.0, 0.0], [0.0, 5.524, 0.0], [0.0, 0.0, 49.612543]], "positions": [[1.066397, 1.564604, -0.545475], [1.380992, 1.381013, 8.123798], [1.358149, 1.375946, 16.241051], [4.142992, 1.380987, 8.123787], [4.12488, 1.376516, 16.263869], [1.567563, 4.470007, -0.556835], [1.381008, 4.143013, 8.123798], [1.364201, 4.134092, 16.219042], [4.143008, 4.142987, 8.123787], [4.122424, 4.130735, 16.249059], [0.072706, 0.002095, 2.005814], [5e-06, 1.4e-05, 10.15474], [0.005947, -0.05161, 18.256319], [2.687852, 2.757482, 2.097708], [2.761995, 2.762014, 10.15474], [2.675189, 2.774759, 18.275935], [1.387694, 1.348877, 4.095844], [1.380992, 1.381013, 12.185683], [1.354239, 1.308425, 20.37845], [4.141377, 1.367989, 4.047032], [4.142992, 1.380987, 12.185693], [4.099842, 1.355431, 20.127477], [1.355876, 4.119055, 4.09421], [1.381008, 4.143013, 12.185683], [1.395308, 4.187125, 20.503237], [4.135129, 4.137129, 4.045612], [4.143008, 4.142987, 12.185693], [4.032534, 4.160645, 20.3153], [5.513554, 5.515794, 6.110263], [5.523995, 5.523986, 14.216636], [2.767282, 2.754573, 6.109164], [2.762005, 2.761986, 14.216636], [2.880236, 2.386521, 22.191059], [-0.145071, 0.013887, -0.177786], [0.0, 0.0, 8.123792], [-0.009412, -0.00044, 16.243251], [2.762, 2.762, 8.123792], [2.743156, 2.767905, 16.227664], [0.008864, -0.032686, 4.038376], [0.0, 0.0, 12.185688], [-0.053719, 0.056085, 20.331357], [2.756003, 2.730459, 4.061075], [2.762, 2.762, 12.185688], [2.755754, 2.786101, 20.316757], [2.746036, -0.041048, 2.078014], [2.76201, 2.3e-05, 10.15474], [2.730081, -0.002666, 18.223968], [5.520959, 2.711351, 2.078699], [5.52399, 2.762023, 10.15474], [5.493643, 2.762236, 18.257083], [2.762453, 5.513355, 6.102714], [2.76199, 5.523977, 14.216636], [-0.003126, 2.750972, 6.102546], [1e-05, 2.761977, 14.216636], [-0.005295, 2.856883, 22.383587], [0.945167, 1.88585, 24.370445], [1.081411, 1.672481, 32.165553], [1.082409, 1.687611, 40.565596], [3.936069, 1.137476, 25.039647], [3.843411, 1.089519, 33.493854], [3.859565, 1.119089, 41.885676], [3.859344, 0.993472, 0.020848], [1.929495, 4.634609, 23.708554], [1.680589, 4.434481, 32.165553], [1.683375, 4.448072, 40.56585], [4.481014, 3.912547, 25.014059], [4.442589, 3.851519, 33.493854], [4.43273, 3.881384, 41.891384], [4.58948, 3.857832, 0.027462], [0.862929, 0.328367, 26.612879], [0.780324, 0.356829, 34.927558], [0.806539, 0.388538, 43.318484], [2.071674, 3.200455, 26.581748], [1.981676, 3.118829, 34.927558], [1.971156, 3.148296, 43.32276], [1.166548, 1.676078, 29.314535], [1.081411, 1.672481, 37.689564], [1.098263, 1.669131, 46.150007], [3.934442, 1.147464, 27.943764], [3.843411, 1.089519, 36.361263], [3.870935, 1.118014, 44.737151], [1.716572, 4.429845, 29.347716], [1.680589, 4.434481, 37.689564], [1.673944, 4.435835, 46.150372], [4.500303, 3.897141, 27.923511], [4.442589, 3.851519, 36.361263], [4.441477, 3.885397, 44.75591], [5.076958, 5.591615, 22.218153], [4.764807, 5.174355, 30.731837], [4.743676, 5.167171, 39.123268], [4.86805, 5.290381, 47.513949], [3.583618, 2.415016, 30.746478], [3.542324, 2.405171, 39.123268], [3.476979, 2.487419, 47.416974], [0.182628, -0.011009, 24.531658], [0.0, 0.0, 32.829703], [0.003824, 0.014665, 41.212867], [2.751825, 2.787852, 24.523076], [2.762, 2.762, 32.829703], [2.764176, 2.776371, 41.212978], [2.789899, 2.822217, -0.112205], [0.059654, 0.017457, 28.648538], [0.0, 0.0, 37.025413], [0.0487, 0.019815, 45.386724], [2.837925, 2.80182, 28.641659], [2.762, 2.762, 37.025413], [2.730505, 2.777901, 45.386573], [3.013937, 5.26125, 26.521938], [2.898533, 5.200227, 34.927558], [2.926529, 5.222828, 43.312836], [5.483735, 2.444285, 26.472244], [5.387467, 2.438227, 34.927558], [5.371218, 2.460944, 43.31536], [2.80384, 0.11151, 22.007759], [2.648324, 0.337322, 30.745311], [2.625467, 0.323773, 39.123268], [2.642444, 0.349536, 47.5729], [0.18109, 3.094739, 30.717686], [0.136533, 3.085773, 39.123268], [0.093424, 3.091115, 47.570835]]}}, "run_times": ["r²SCAN relaxation of a strained layer in the DFT code, 4 runs (20 atoms): 35 to 57 s each on 16 vCPUs (Intel Xeon).", "r²SCAN bands and permittivity of a strained layer in the DFT code, 2 runs (20 atoms): 29 to 163 s each on 16 vCPUs (AMD EPYC, Intel Xeon).", "r²SCAN, HSE06, dielectric-dependent hybrid and spin–orbit levels of a strained layer in the DFT code, 2 runs (20 atoms): 61 to 87 s each on 16 vCPUs (AMD EPYC).", "r²SCAN relaxation of the superlattice (120 atoms): 359 s on 16 vCPUs (Intel Xeon)."]}